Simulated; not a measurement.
{"material": "amorphous P₀.₈La₀.₂O₂.₃ on 4H-SiC", "family": "amorphous insulators on GaN and silicon carbide", "design": {"channel": "4H-SiC", "host": "P", "guest": "La", "share": 0.2, "nitrogen": 0}, "what": "one periodic stack of amorphous P₀.₈La₀.₂O₂.₃ and 4H-SiC(0001), with two interfaces", "formula": "La6C120H24O81P24Si120", "method": "Quenched from the melt with the learned potential PET-MAD, and partly relaxed in r²SCAN with the channel's inner planes held. The barriers use this stack's line-up, HSE06 edges for the channel, and dielectric-dependent PBE0 edges for the vibrating glass. The channel is two mirrored halves, whose backs are capped with hydrogen and face each other across a gap.", "check_against_measurements": {"summary": "Barriers for holes were compared with 18 photoemission values from three groups, mostly of simple oxides on GaN. A change of insulator within one group's values was 0.63 eV off, against 1.03 eV for predicting no change, but among the metal oxides alone it was hardly better than predicting no change. Barriers for electrons failed the same check (1.6 eV off, no better than no change), and oxynitrides, the interface's own dipole and the other properties are unchecked.", "properties": {"barrier for holes": {"bar": "missed, with an error in a change of 0.63 eV, where 0.5 was allowed and predicting no change gives 1.03", "least_change_taken_as_resolved": "0.65 eV"}}, "failed": {"barrier for electrons": "an error in a change of 1.63 eV, against a bar of 0.50 and 1.60 for predicting no change"}}, "known_limit": "Against 12 measured cases on GaN and SiC, ten of this method's conduction edges were within about 0.8 eV, as often high as low. MgO's was about 3 eV too low, and that of an oxide of Al and Ti 1.5 eV too high. So a change in the barrier for electrons between insulators was no better than predicting none.", "caveats": ["By our own rule, a cell is partly crystallised if its cations' strongest Bragg peak is over half a perfect crystal's. Glassy ones have 0.15 to 0.4 of it, and some lie between.", "The hybrid's gaps of these glasses can miss those of real films by about 2 eV either way. Silica's is 9.9 eV against a measured 8.9 (Afanas'ev and Stesmans, 2000), and MgO's barriers on GaN are 2.3 eV for holes and 0.1 for electrons, against a measured 1.2 and 2.8 (Supardan and colleagues, 2019)."], "quench_ps": 13.8, "partly_crystallised": false, "strongest_bragg_peak_of_the_cations": 0.292, "barriers_ev": {"electrons": 4.465, "holes": 1.427}, "r2scan_gap_at_one_k_point_ev": 0.069, "largest_force_left_ev_angstrom": 0.21, "structure_from_learned_potential": {"lattice_angstrom": [[9.228, 5.328, 0.0], [-9.228, 5.328, 0.0], [0.0, 0.0, 46.672]], "sites_fractional": [["Si", 0.9943, 0.4959, 0.5855], ["Si", 0.1735, 0.8315, 0.5887], ["Si", 0.0057, 0.0044, 0.5867], ["Si", 0.1681, 0.33, 0.5861], ["Si", 0.3345, 0.6704, 0.5869], ["Si", 0.3306, 0.167, 0.5864], ["Si", 0.5006, 0.5009, 0.5876], ["Si", 0.6699, 0.8406, 0.5875], ["Si", 0.5082, 0.0038, 0.5859], ["Si", 0.6688, 0.3346, 0.5849], ["Si", 0.8349, 0.6596, 0.5885], ["Si", 0.8344, 0.1664, 0.5854], ["C", 0.1651, 0.6639, 0.5739], ["C", 0.337, 0.0012, 0.575], ["C", 0.1678, 0.1665, 0.5715], ["C", 0.3344, 0.5017, 0.5747], ["C", 0.5021, 0.8343, 0.5731], ["C", 0.4996, 0.3337, 0.5741], ["C", 0.6702, 0.6697, 0.5763], ["C", 0.8372, 0.0006, 0.5732], ["C", 0.6699, 0.1693, 0.5722], ["C", 0.8328, 0.5003, 0.5715], ["C", 0.0028, 0.8319, 0.5766], ["C", 0.002, 0.3327, 0.5739], ["Si", 0.1662, 0.6664, 0.5332], ["Si", 0.3337, 0.0, 0.5335], ["Si", 0.1666, 0.1665, 0.5322], ["Si", 0.3335, 0.5004, 0.5334], ["Si", 0.5004, 0.8334, 0.5328], ["Si", 0.4995, 0.3334, 0.5331], ["Si", 0.6675, 0.6674, 0.5339], ["Si", 0.834, 1.0, 0.5329], ["Si", 0.6671, 0.1671, 0.5323], ["Si", 0.8333, 0.5004, 0.5321], ["Si", 0.0005, 0.8327, 0.534], ["Si", 0.0003, 0.333, 0.5329], ["C", 0.1667, 0.5, 0.5199], ["C", 0.3333, 0.8333, 0.5199], ["C", 0.1667, 1.0, 0.5199], ["C", 0.3333, 0.3333, 0.5199], ["C", 0.5, 0.6667, 0.5199], ["C", 0.5, 0.1667, 0.5199], ["C", 0.6667, 0.5, 0.5199], ["C", 0.8333, 0.8333, 0.5199], ["C", 0.6667, 1.0, 0.5199], ["C", 0.8333, 0.3333, 0.5199], ["C", 0.0, 0.6667, 0.5199], ["C", 0.0, 0.1667, 0.5199], ["Si", 0.1667, 0.5, 0.4793], ["Si", 0.3333, 0.8333, 0.4793], ["Si", 0.1667, 1.0, 0.4793], ["Si", 0.3333, 0.3333, 0.4793], ["Si", 0.5, 0.6667, 0.4793], ["Si", 0.5, 0.1667, 0.4793], ["Si", 0.6667, 0.5, 0.4793], ["Si", 0.8333, 0.8333, 0.4793], ["Si", 0.6667, 1.0, 0.4793], ["Si", 0.8333, 0.3333, 0.4793], ["Si", 0.0, 0.6667, 0.4793], ["Si", 0.0, 0.1667, 0.4793], ["C", 0.1667, 0.6667, 0.4658], ["C", 0.3333, 0.0, 0.4658], ["C", 0.1667, 0.1667, 0.4658], ["C", 0.3333, 0.5, 0.4658], ["C", 0.5, 0.8333, 0.4658], ["C", 0.5, 0.3333, 0.4658], ["C", 0.6667, 0.6667, 0.4658], ["C", 0.8333, 0.0, 0.4658], ["C", 0.6667, 0.1667, 0.4658], ["C", 0.8333, 0.5, 0.4658], ["C", 0.0, 0.8333, 0.4658], ["C", 0.0, 0.3333, 0.4658], ["Si", 0.1667, 0.6667, 0.4253], ["Si", 0.3333, 0.0, 0.4253], ["Si", 0.1667, 0.1667, 0.4253], ["Si", 0.3333, 0.5, 0.4253], ["Si", 0.5, 0.8333, 0.4253], ["Si", 0.5, 0.3333, 0.4253], ["Si", 0.6667, 0.6667, 0.4253], ["Si", 0.8333, 0.0, 0.4253], ["Si", 0.6667, 0.1667, 0.4253], ["Si", 0.8333, 0.5, 0.4253], ["Si", 0.0, 0.8333, 0.4253], ["Si", 0.0, 0.3333, 0.4253], ["C", 1.0, 0.5, 0.412], ["C", 0.1667, 0.8333, 0.412], ["C", 0.0, 0.0, 0.412], ["C", 0.1667, 0.3333, 0.412], ["C", 0.3333, 0.6667, 0.412], ["C", 0.3333, 0.1667, 0.412], ["C", 0.5, 0.5, 0.412], ["C", 0.6667, 0.8333, 0.412], ["C", 0.5, 1.0, 0.412], ["C", 0.6667, 0.3333, 0.412], ["C", 0.8333, 0.6667, 0.412], ["C", 0.8333, 0.1667, 0.412], ["Si", 1.0, 0.5, 0.3714], ["Si", 0.1667, 0.8333, 0.3714], ["Si", 0.0, 0.0, 0.3714], ["Si", 0.1667, 0.3333, 0.3714], ["Si", 0.3333, 0.6667, 0.3714], ["Si", 0.3333, 0.1667, 0.3714], ["Si", 0.5, 0.5, 0.3714], ["Si", 0.6667, 0.8333, 0.3714], ["Si", 0.5, 1.0, 0.3714], ["Si", 0.6667, 0.3333, 0.3714], ["Si", 0.8333, 0.6667, 0.3714], ["Si", 0.8333, 0.1667, 0.3714], ["C", 0.1667, 0.6667, 0.3579], ["C", 0.3333, 0.0, 0.3579], ["C", 0.1667, 0.1667, 0.3579], ["C", 0.3333, 0.5, 0.3579], ["C", 0.5, 0.8333, 0.3579], ["C", 0.5, 0.3333, 0.3579], ["C", 0.6667, 0.6667, 0.3579], ["C", 0.8333, 0.0, 0.3579], ["C", 0.6667, 0.1667, 0.3579], ["C", 0.8333, 0.5, 0.3579], ["C", 0.0, 0.8333, 0.3579], ["C", 0.0, 0.3333, 0.3579], ["H", 0.1667, 0.6667, 0.3349], ["H", 0.3333, 0.0, 0.3349], ["H", 0.1667, 0.1667, 0.3349], ["H", 0.3333, 0.5, 0.3349], ["H", 0.5, 0.8333, 0.3349], ["H", 0.5, 0.3333, 0.3349], ["H", 0.6667, 0.6667, 0.3349], ["H", 0.8333, 0.0, 0.3349], ["H", 0.6667, 0.1667, 0.3349], ["H", 0.8333, 0.5, 0.3349], ["H", 0.0, 0.8333, 0.3349], ["H", 0.0, 0.3333, 0.3349], ["Si", 0.001, 0.5041, 0.9979], ["Si", 0.1681, 0.8361, 0.9974], ["Si", 0.0005, 0.0086, 0.0003], ["Si", 0.1649, 0.3323, 0.0007], ["Si", 0.3286, 0.668, 0.9964], ["Si", 0.3339, 0.1673, 0.9985], ["Si", 0.503, 0.5027, 0.0003], ["Si", 0.664, 0.8305, 0.0014], ["Si", 0.5002, 0.0002, 0.9983], ["Si", 0.6671, 0.3339, 0.9981], ["Si", 0.8304, 0.6676, 0.0001], ["Si", 0.8334, 0.1674, 0.0009], ["C", 0.1661, 0.6692, 0.0131], ["C", 0.3338, 0.0011, 0.0131], ["C", 0.1684, 0.1687, 0.0144], ["C", 0.3327, 0.5006, 0.0118], ["C", 0.498, 0.8318, 0.0128], ["C", 0.5005, 0.3351, 0.0131], ["C", 0.6662, 0.6668, 0.0153], ["C", 0.8304, 0.9993, 0.0143], ["C", 0.6679, 0.1677, 0.0132], ["C", 0.833, 0.5024, 0.0128], ["C", 0.9989, 0.8374, 0.0118], ["C", 0.9997, 0.3349, 0.0136], ["Si", 0.167, 0.6676, 0.0529], ["Si", 0.3334, 0.9998, 0.053], ["Si", 0.1671, 0.1665, 0.0541], ["Si", 0.3329, 0.5002, 0.053], ["Si", 0.4986, 0.8329, 0.0531], ["Si", 0.5001, 0.3334, 0.0533], ["Si", 0.6665, 0.6662, 0.0546], ["Si", 0.8329, 0.9997, 0.0543], ["Si", 0.6668, 0.1669, 0.0533], ["Si", 0.8334, 0.5004, 0.0531], ["Si", 0.0003, 0.8343, 0.0531], ["Si", 0.9999, 0.3343, 0.0537], ["C", 0.1667, 0.5, 0.0673], ["C", 0.3333, 0.8333, 0.0673], ["C", 0.1667, 1.0, 0.0673], ["C", 0.3333, 0.3333, 0.0673], ["C", 0.5, 0.6667, 0.0673], ["C", 0.5, 0.1667, 0.0673], ["C", 0.6667, 0.5, 0.0673], ["C", 0.8333, 0.8333, 0.0673], ["C", 0.6667, 1.0, 0.0673], ["C", 0.8333, 0.3333, 0.0673], ["C", 0.0, 0.6667, 0.0673], ["C", 0.0, 0.1667, 0.0673], ["Si", 0.1667, 0.5, 0.1079], ["Si", 0.3333, 0.8333, 0.1079], ["Si", 0.1667, 1.0, 0.1079], ["Si", 0.3333, 0.3333, 0.1079], ["Si", 0.5, 0.6667, 0.1079], ["Si", 0.5, 0.1667, 0.1079], ["Si", 0.6667, 0.5, 0.1079], ["Si", 0.8333, 0.8333, 0.1079], ["Si", 0.6667, 1.0, 0.1079], ["Si", 0.8333, 0.3333, 0.1079], ["Si", 0.0, 0.6667, 0.1079], ["Si", 0.0, 0.1667, 0.1079], ["C", 0.1667, 0.6667, 0.1214], ["C", 0.3333, 0.0, 0.1214], ["C", 0.1667, 0.1667, 0.1214], ["C", 0.3333, 0.5, 0.1214], ["C", 0.5, 0.8333, 0.1214], ["C", 0.5, 0.3333, 0.1214], ["C", 0.6667, 0.6667, 0.1214], ["C", 0.8333, 0.0, 0.1214], ["C", 0.6667, 0.1667, 0.1214], ["C", 0.8333, 0.5, 0.1214], ["C", 0.0, 0.8333, 0.1214], ["C", 0.0, 0.3333, 0.1214], ["Si", 0.1667, 0.6667, 0.1619], ["Si", 0.3333, 0.0, 0.1619], ["Si", 0.1667, 0.1667, 0.1619], ["Si", 0.3333, 0.5, 0.1619], ["Si", 0.5, 0.8333, 0.1619], ["Si", 0.5, 0.3333, 0.1619], ["Si", 0.6667, 0.6667, 0.1619], ["Si", 0.8333, 0.0, 0.1619], ["Si", 0.6667, 0.1667, 0.1619], ["Si", 0.8333, 0.5, 0.1619], ["Si", 0.0, 0.8333, 0.1619], ["Si", 0.0, 0.3333, 0.1619], ["C", 1.0, 0.5, 0.1752], ["C", 0.1667, 0.8333, 0.1752], ["C", 0.0, 0.0, 0.1752], ["C", 0.1667, 0.3333, 0.1752], ["C", 0.3333, 0.6667, 0.1752], ["C", 0.3333, 0.1667, 0.1752], ["C", 0.5, 0.5, 0.1752], ["C", 0.6667, 0.8333, 0.1752], ["C", 0.5, 1.0, 0.1752], ["C", 0.6667, 0.3333, 0.1752], ["C", 0.8333, 0.6667, 0.1752], ["C", 0.8333, 0.1667, 0.1752], ["Si", 1.0, 0.5, 0.2158], ["Si", 0.1667, 0.8333, 0.2158], ["Si", 0.0, 0.0, 0.2158], ["Si", 0.1667, 0.3333, 0.2158], ["Si", 0.3333, 0.6667, 0.2158], ["Si", 0.3333, 0.1667, 0.2158], ["Si", 0.5, 0.5, 0.2158], ["Si", 0.6667, 0.8333, 0.2158], ["Si", 0.5, 1.0, 0.2158], ["Si", 0.6667, 0.3333, 0.2158], ["Si", 0.8333, 0.6667, 0.2158], ["Si", 0.8333, 0.1667, 0.2158], ["C", 0.1667, 0.6667, 0.2293], ["C", 0.3333, 0.0, 0.2293], ["C", 0.1667, 0.1667, 0.2293], ["C", 0.3333, 0.5, 0.2293], ["C", 0.5, 0.8333, 0.2293], ["C", 0.5, 0.3333, 0.2293], ["C", 0.6667, 0.6667, 0.2293], ["C", 0.8333, 0.0, 0.2293], ["C", 0.6667, 0.1667, 0.2293], ["C", 0.8333, 0.5, 0.2293], ["C", 0.0, 0.8333, 0.2293], ["C", 0.0, 0.3333, 0.2293], ["H", 0.1667, 0.6667, 0.2522], ["H", 0.3333, 0.0, 0.2522], ["H", 0.1667, 0.1667, 0.2522], ["H", 0.3333, 0.5, 0.2522], ["H", 0.5, 0.8333, 0.2522], ["H", 0.5, 0.3333, 0.2522], ["H", 0.6667, 0.6667, 0.2522], ["H", 0.8333, 0.0, 0.2522], ["H", 0.6667, 0.1667, 0.2522], ["H", 0.8333, 0.5, 0.2522], ["H", 0.0, 0.8333, 0.2522], ["H", 0.0, 0.3333, 0.2522], ["O", 0.0955, 0.644, 0.7116], ["O", 0.3465, 0.9035, 0.9028], ["P", 0.0796, 0.787, 0.7115], ["P", 0.8238, 0.4726, 0.6362], ["O", 0.4728, 0.434, 0.7739], ["P", 0.4869, 0.6926, 0.7321], ["O", 0.982, 0.1276, 0.7189], ["O", 0.9021, 0.7807, 0.8374], ["O", 0.3427, 0.6484, 0.8342], ["O", 0.8743, 0.2788, 0.7337], ["O", 0.4853, 0.7969, 0.877], ["P", 0.5174, 0.5241, 0.6558], ["O", 0.458, 0.6979, 0.7633], ["O", 0.6854, 0.3488, 0.62], ["O", 0.6868, 0.0363, 0.6668], ["O", 0.6598, 0.324, 0.9643], ["O", 0.1679, 0.3053, 0.621], ["O", 0.1704, 0.1756, 0.6671], ["O", 0.5998, 0.4026, 0.9088], ["P", 0.5683, 0.4928, 0.7478], ["O", 0.5828, 0.3793, 0.7305], ["O", 0.2288, 0.5923, 0.8849], ["O", 0.5176, 0.3828, 0.8575], ["O", 0.7986, 0.1639, 0.8041], ["O", 0.0957, 0.2912, 0.7609], ["La", 0.655, 0.2295, 0.7129], ["O", 0.2753, 0.2749, 0.8845], ["P", 0.18, 0.5743, 0.7259], ["P", 0.3564, 0.6415, 0.8658], ["P", 0.3668, 0.3812, 0.8618], ["O", 0.7128, 0.6303, 0.7521], ["O", 0.0706, 0.0493, 0.8368], ["O", 0.8297, 0.618, 0.6236], ["P", 0.0109, 0.2661, 0.7334], ["O", 0.8614, 0.152, 0.9657], ["O", 0.4175, 0.9599, 0.8517], ["O", 0.6661, 0.6822, 0.9207], ["P", 0.2546, 0.7396, 0.6439], ["P", 0.7067, 0.2427, 0.7975], ["O", 0.4299, 0.5441, 0.8725], ["O", 0.4541, 0.9673, 0.7141], ["O", 0.33, 0.1712, 0.9645], ["P", 0.8982, 0.4094, 0.8734], ["O", 0.4961, 0.4975, 0.6225], ["P", 0.4678, 0.9944, 0.8199], ["La", 0.4927, 0.1604, 0.9332], ["O", 0.852, 0.8836, 0.8803], ["O", 0.6106, 0.0639, 0.891], ["P", 0.9999, 0.1369, 0.9589], ["O", 0.9404, 0.7549, 0.6975], ["P", 0.8844, 0.7662, 0.8724], ["O", 0.1993, 0.8253, 0.6234], ["O", 0.0313, 0.0331, 0.6217], ["O", 0.171, 0.5772, 0.7573], ["P", 0.955, 0.926, 0.8199], ["P", 0.3782, 0.9682, 0.6873], ["P", 0.9808, 0.5138, 0.8151], ["O", 0.3394, 0.694, 0.6216], ["P", 0.7318, 0.9941, 0.8016], ["O", 0.5819, 0.1663, 0.8211], ["La", 0.871, 0.8751, 0.7386], ["O", 0.9667, 0.908, 0.7891], ["O", 0.9552, 0.4742, 0.6198], ["O", 0.099, 0.8557, 0.7401], ["O", 0.0025, 0.7596, 0.8873], ["O", 0.7299, 0.3659, 0.8675], ["O", 0.2075, 0.8946, 0.69], ["O", 0.6731, 0.8114, 0.9663], ["O", 0.1598, 0.8368, 0.9635], ["O", 0.303, 0.1681, 0.6212], ["O", 0.5121, 0.6519, 0.6645], ["La", 0.0111, 0.1364, 0.8784], ["O", 0.508, 0.0058, 0.9645], ["O", 0.5441, 0.0154, 0.6205], ["O", 0.8166, 0.446, 0.6668], ["O", 0.1202, 0.4181, 0.7132], ["O", 0.053, 0.4266, 0.811], ["O", 0.4768, 0.5397, 0.7258], ["O", 0.3184, 0.663, 0.9626], ["O", 0.8045, 0.6718, 0.9649], ["O", 0.9083, 0.2779, 0.8657], ["O", 0.6761, 0.8781, 0.6224], ["O", 0.3546, 0.9488, 0.7989], ["O", 0.1385, 0.6168, 0.6584], ["O", 0.2966, 0.3576, 0.8334], ["P", 0.6791, 0.0184, 0.636], ["P", 0.6672, 0.6733, 0.9516], ["O", 0.9995, 0.0982, 0.9282], ["O", 0.5318, 0.5355, 0.9653], ["O", 0.9696, 0.5295, 0.8495], ["O", 0.5414, 0.4166, 0.6696], ["O", 0.802, 0.3979, 0.808], ["P", 0.6495, 0.4446, 0.8792], ["La", 0.2823, 0.4833, 0.7899], ["La", 0.1469, 0.6702, 0.9296], ["O", 0.0001, 0.5029, 0.9641], ["O", 0.8144, 0.956, 0.8244], ["O", 0.4472, 0.1156, 0.6744], ["O", 0.8152, 0.1489, 0.6205], ["O", 0.7382, 0.6077, 0.8711], ["P", 0.4703, 0.9357, 0.8831], ["O", 0.5767, 0.931, 0.8155], ["O", 0.6226, 0.8113, 0.7193], ["O", 0.1347, 0.2925, 0.9655], ["P", 0.1684, 0.1697, 0.6364], ["O", 0.6454, 0.2151, 0.7686], ["O", 0.019, 0.6495, 0.8011], ["O", 0.3414, 0.6647, 0.7142], ["O", 0.379, 0.8569, 0.6626], ["O", 0.9379, 0.4683, 0.9027], ["O", 0.7366, 0.9505, 0.7723]]}, "structure_after_r2scan": {"lattice_angstrom": [[9.228, 5.328, 0.0], [-9.228, 5.328, 0.0], [0.0, 0.0, 46.672]], "sites_fractional": [["Si", 0.9937, 0.4953, 0.5857], ["Si", 0.172, 0.83, 0.589], ["Si", 0.0046, 0.0034, 0.5869], ["Si", 0.1674, 0.3295, 0.5865], ["Si", 0.3335, 0.6692, 0.5868], ["Si", 0.33, 0.166, 0.5867], ["Si", 0.4997, 0.5003, 0.5881], ["Si", 0.6687, 0.8388, 0.5876], ["Si", 0.5069, 0.0026, 0.5863], ["Si", 0.6682, 0.334, 0.5854], ["Si", 0.8342, 0.6595, 0.5885], ["Si", 0.8333, 0.1653, 0.5859], ["C", 0.1644, 0.6632, 0.5737], ["C", 0.336, 0.0001, 0.5752], ["C", 0.1673, 0.1659, 0.5717], ["C", 0.3337, 0.5007, 0.5747], ["C", 0.5012, 0.8333, 0.5731], ["C", 0.4991, 0.3331, 0.5744], ["C", 0.6692, 0.6686, 0.5762], ["C", 0.8363, 0.9997, 0.5734], ["C", 0.669, 0.1686, 0.5724], ["C", 0.8322, 0.4995, 0.5715], ["C", 0.0023, 0.8316, 0.5766], ["C", 0.0012, 0.3319, 0.5741], ["Si", 0.1659, 0.6661, 0.5333], ["Si", 0.3337, 0.9999, 0.5337], ["Si", 0.1666, 0.1665, 0.5324], ["Si", 0.3333, 0.5001, 0.5336], ["Si", 0.5004, 0.8333, 0.533], ["Si", 0.4995, 0.3332, 0.5334], ["Si", 0.6674, 0.6673, 0.5341], ["Si", 0.8339, 0.9998, 0.5331], ["Si", 0.667, 0.1671, 0.5326], ["Si", 0.8331, 0.5002, 0.5323], ["Si", 0.0004, 0.8325, 0.5342], ["Si", 0.0001, 0.3328, 0.5332], ["C", 0.1667, 0.5, 0.5199], ["C", 0.3333, 0.8333, 0.5199], ["C", 0.1667, 1.0, 0.5199], ["C", 0.3333, 0.3333, 0.5199], ["C", 0.5, 0.6667, 0.5199], ["C", 0.5, 0.1667, 0.5199], ["C", 0.6667, 0.5, 0.5199], ["C", 0.8333, 0.8333, 0.5199], ["C", 0.6667, 1.0, 0.5199], ["C", 0.8333, 0.3333, 0.5199], ["C", 0.0, 0.6667, 0.5199], ["C", 0.0, 0.1667, 0.5199], ["Si", 0.1667, 0.5, 0.4793], ["Si", 0.3333, 0.8333, 0.4793], ["Si", 0.1667, 1.0, 0.4793], ["Si", 0.3333, 0.3333, 0.4793], ["Si", 0.5, 0.6667, 0.4793], ["Si", 0.5, 0.1667, 0.4793], ["Si", 0.6667, 0.5, 0.4793], ["Si", 0.8333, 0.8333, 0.4793], ["Si", 0.6667, 1.0, 0.4793], ["Si", 0.8333, 0.3333, 0.4793], ["Si", 0.0, 0.6667, 0.4793], ["Si", 0.0, 0.1667, 0.4793], ["C", 0.1667, 0.6667, 0.4658], ["C", 0.3333, 0.0, 0.4658], ["C", 0.1667, 0.1667, 0.4658], ["C", 0.3333, 0.5, 0.4658], ["C", 0.5, 0.8333, 0.4658], ["C", 0.5, 0.3333, 0.4658], ["C", 0.6667, 0.6667, 0.4658], ["C", 0.8333, 0.0, 0.4658], ["C", 0.6667, 0.1667, 0.4658], ["C", 0.8333, 0.5, 0.4658], ["C", 0.0, 0.8333, 0.4658], ["C", 0.0, 0.3333, 0.4658], ["Si", 0.1667, 0.6667, 0.4253], ["Si", 0.3333, 0.0, 0.4253], ["Si", 0.1667, 0.1667, 0.4253], ["Si", 0.3333, 0.5, 0.4253], ["Si", 0.5, 0.8333, 0.4253], ["Si", 0.5, 0.3333, 0.4253], ["Si", 0.6667, 0.6667, 0.4253], ["Si", 0.8333, 0.0, 0.4253], ["Si", 0.6667, 0.1667, 0.4253], ["Si", 0.8333, 0.5, 0.4253], ["Si", 0.0, 0.8333, 0.4253], ["Si", 0.0, 0.3333, 0.4253], ["C", 1.0, 0.5, 0.412], ["C", 0.1667, 0.8333, 0.412], ["C", 0.0, 0.0, 0.412], ["C", 0.1667, 0.3333, 0.412], ["C", 0.3333, 0.6667, 0.412], ["C", 0.3333, 0.1667, 0.412], ["C", 0.5, 0.5, 0.412], ["C", 0.6667, 0.8333, 0.412], ["C", 0.5, 1.0, 0.412], ["C", 0.6667, 0.3333, 0.412], ["C", 0.8333, 0.6667, 0.412], ["C", 0.8333, 0.1667, 0.412], ["Si", 1.0, 0.5, 0.3714], ["Si", 0.1667, 0.8333, 0.3714], ["Si", 0.0, 0.0, 0.3714], ["Si", 0.1667, 0.3333, 0.3714], ["Si", 0.3333, 0.6667, 0.3714], ["Si", 0.3333, 0.1667, 0.3714], ["Si", 0.5, 0.5, 0.3714], ["Si", 0.6667, 0.8333, 0.3714], ["Si", 0.5, 1.0, 0.3714], ["Si", 0.6667, 0.3333, 0.3714], ["Si", 0.8333, 0.6667, 0.3714], ["Si", 0.8333, 0.1667, 0.3714], ["C", 0.1667, 0.6667, 0.3579], ["C", 0.3333, 0.0, 0.3579], ["C", 0.1667, 0.1667, 0.3579], ["C", 0.3333, 0.5, 0.3579], ["C", 0.5, 0.8333, 0.3579], ["C", 0.5, 0.3333, 0.3579], ["C", 0.6667, 0.6667, 0.3579], ["C", 0.8333, 0.0, 0.3579], ["C", 0.6667, 0.1667, 0.3579], ["C", 0.8333, 0.5, 0.3579], ["C", 0.0, 0.8333, 0.3579], ["C", 0.0, 0.3333, 0.3579], ["H", 0.1667, 0.6667, 0.3349], ["H", 0.3333, 0.0, 0.3349], ["H", 0.1667, 0.1667, 0.3349], ["H", 0.3333, 0.5, 0.3349], ["H", 0.5, 0.8333, 0.3349], ["H", 0.5, 0.3333, 0.3349], ["H", 0.6667, 0.6667, 0.3349], ["H", 0.8333, 0.0, 0.3349], ["H", 0.6667, 0.1667, 0.3349], ["H", 0.8333, 0.5, 0.3349], ["H", 0.0, 0.8333, 0.3349], ["H", 0.0, 0.3333, 0.3349], ["Si", 0.0004, 0.5018, 0.9983], ["Si", 0.1686, 0.8357, 0.9974], ["Si", 0.0007, 0.0082, 0.0001], ["Si", 0.1647, 0.3315, 0.0005], ["Si", 0.3288, 0.668, 0.9966], ["Si", 0.3331, 0.1669, 0.9987], ["Si", 0.5034, 0.5036, 0.0004], ["Si", 0.6647, 0.8314, 0.0013], ["Si", 0.5004, 0.0007, 0.9983], ["Si", 0.6663, 0.3328, 0.998], ["Si", 0.8307, 0.6677, 1.0], ["Si", 0.8336, 0.1669, 0.0006], ["C", 0.1627, 0.6667, 0.0135], ["C", 0.3324, 0.9993, 0.0132], ["C", 0.1676, 0.1678, 0.0145], ["C", 0.3317, 0.4994, 0.0119], ["C", 0.4966, 0.8304, 0.0127], ["C", 0.4985, 0.3345, 0.0132], ["C", 0.6659, 0.6668, 0.0154], ["C", 0.8299, 0.9985, 0.0143], ["C", 0.6672, 0.1662, 0.0131], ["C", 0.8302, 0.5009, 0.0128], ["C", 0.9979, 0.8361, 0.0119], ["C", 0.9992, 0.3338, 0.0138], ["Si", 0.167, 0.6674, 0.0534], ["Si", 0.3333, 0.9998, 0.0532], ["Si", 0.1672, 0.1667, 0.0541], ["Si", 0.333, 0.5002, 0.0532], ["Si", 0.4989, 0.833, 0.0532], ["Si", 0.5002, 0.3336, 0.0534], ["Si", 0.667, 0.6666, 0.0546], ["Si", 0.8329, 0.9998, 0.0542], ["Si", 0.6671, 0.1669, 0.0534], ["Si", 0.8333, 0.5002, 0.0533], ["Si", 0.0005, 0.8345, 0.0532], ["Si", 1.0, 0.3341, 0.0538], ["C", 0.1667, 0.5, 0.0673], ["C", 0.3333, 0.8333, 0.0673], ["C", 0.1667, 1.0, 0.0673], ["C", 0.3333, 0.3333, 0.0673], ["C", 0.5, 0.6667, 0.0673], ["C", 0.5, 0.1667, 0.0673], ["C", 0.6667, 0.5, 0.0673], ["C", 0.8333, 0.8333, 0.0673], ["C", 0.6667, 1.0, 0.0673], ["C", 0.8333, 0.3333, 0.0673], ["C", 0.0, 0.6667, 0.0673], ["C", 0.0, 0.1667, 0.0673], ["Si", 0.1667, 0.5, 0.1079], ["Si", 0.3333, 0.8333, 0.1079], ["Si", 0.1667, 1.0, 0.1079], ["Si", 0.3333, 0.3333, 0.1079], ["Si", 0.5, 0.6667, 0.1079], ["Si", 0.5, 0.1667, 0.1079], ["Si", 0.6667, 0.5, 0.1079], ["Si", 0.8333, 0.8333, 0.1079], ["Si", 0.6667, 1.0, 0.1079], ["Si", 0.8333, 0.3333, 0.1079], ["Si", 0.0, 0.6667, 0.1079], ["Si", 0.0, 0.1667, 0.1079], ["C", 0.1667, 0.6667, 0.1214], ["C", 0.3333, 0.0, 0.1214], ["C", 0.1667, 0.1667, 0.1214], ["C", 0.3333, 0.5, 0.1214], ["C", 0.5, 0.8333, 0.1214], ["C", 0.5, 0.3333, 0.1214], ["C", 0.6667, 0.6667, 0.1214], ["C", 0.8333, 0.0, 0.1214], ["C", 0.6667, 0.1667, 0.1214], ["C", 0.8333, 0.5, 0.1214], ["C", 0.0, 0.8333, 0.1214], ["C", 0.0, 0.3333, 0.1214], ["Si", 0.1667, 0.6667, 0.1619], ["Si", 0.3333, 0.0, 0.1619], ["Si", 0.1667, 0.1667, 0.1619], ["Si", 0.3333, 0.5, 0.1619], ["Si", 0.5, 0.8333, 0.1619], ["Si", 0.5, 0.3333, 0.1619], ["Si", 0.6667, 0.6667, 0.1619], ["Si", 0.8333, 0.0, 0.1619], ["Si", 0.6667, 0.1667, 0.1619], ["Si", 0.8333, 0.5, 0.1619], ["Si", 0.0, 0.8333, 0.1619], ["Si", 0.0, 0.3333, 0.1619], ["C", 1.0, 0.5, 0.1752], ["C", 0.1667, 0.8333, 0.1752], ["C", 0.0, 0.0, 0.1752], ["C", 0.1667, 0.3333, 0.1752], ["C", 0.3333, 0.6667, 0.1752], ["C", 0.3333, 0.1667, 0.1752], ["C", 0.5, 0.5, 0.1752], ["C", 0.6667, 0.8333, 0.1752], ["C", 0.5, 1.0, 0.1752], ["C", 0.6667, 0.3333, 0.1752], ["C", 0.8333, 0.6667, 0.1752], ["C", 0.8333, 0.1667, 0.1752], ["Si", 1.0, 0.5, 0.2158], ["Si", 0.1667, 0.8333, 0.2158], ["Si", 0.0, 0.0, 0.2158], ["Si", 0.1667, 0.3333, 0.2158], ["Si", 0.3333, 0.6667, 0.2158], ["Si", 0.3333, 0.1667, 0.2158], ["Si", 0.5, 0.5, 0.2158], ["Si", 0.6667, 0.8333, 0.2158], ["Si", 0.5, 1.0, 0.2158], ["Si", 0.6667, 0.3333, 0.2158], ["Si", 0.8333, 0.6667, 0.2158], ["Si", 0.8333, 0.1667, 0.2158], ["C", 0.1667, 0.6667, 0.2293], ["C", 0.3333, 0.0, 0.2293], ["C", 0.1667, 0.1667, 0.2293], ["C", 0.3333, 0.5, 0.2293], ["C", 0.5, 0.8333, 0.2293], ["C", 0.5, 0.3333, 0.2293], ["C", 0.6667, 0.6667, 0.2293], ["C", 0.8333, 0.0, 0.2293], ["C", 0.6667, 0.1667, 0.2293], ["C", 0.8333, 0.5, 0.2293], ["C", 0.0, 0.8333, 0.2293], ["C", 0.0, 0.3333, 0.2293], ["H", 0.1667, 0.6667, 0.2522], ["H", 0.3333, 0.0, 0.2522], ["H", 0.1667, 0.1667, 0.2522], ["H", 0.3333, 0.5, 0.2522], ["H", 0.5, 0.8333, 0.2522], ["H", 0.5, 0.3333, 0.2522], ["H", 0.6667, 0.6667, 0.2522], ["H", 0.8333, 0.0, 0.2522], ["H", 0.6667, 0.1667, 0.2522], ["H", 0.8333, 0.5, 0.2522], ["H", 0.0, 0.8333, 0.2522], ["H", 0.0, 0.3333, 0.2522], ["O", 0.0926, 0.6412, 0.7119], ["O", 0.3304, 0.8926, 0.903], ["P", 0.0755, 0.7836, 0.7116], ["P", 0.8244, 0.4755, 0.6364], ["O", 0.4657, 0.4287, 0.7757], ["P", 0.4795, 0.6853, 0.7332], ["O", 0.9838, 0.1258, 0.7188], ["O", 0.8967, 0.7661, 0.8378], ["O", 0.3331, 0.6387, 0.836], ["O", 0.8663, 0.2693, 0.7326], ["O", 0.4729, 0.785, 0.8793], ["P", 0.504, 0.5169, 0.6566], ["O", 0.4511, 0.6916, 0.7644], ["O", 0.6858, 0.3498, 0.6204], ["O", 0.6829, 0.0297, 0.667], ["O", 0.6538, 0.3207, 0.9644], ["O", 0.1675, 0.3042, 0.6214], ["O", 0.1701, 0.1734, 0.6673], ["O", 0.5885, 0.3922, 0.9083], ["P", 0.5575, 0.484, 0.749], ["O", 0.5696, 0.3686, 0.7321], ["O", 0.2179, 0.5783, 0.8866], ["O", 0.5085, 0.3756, 0.8569], ["O", 0.7923, 0.151, 0.804], ["O", 0.0831, 0.2853, 0.7613], ["La", 0.6407, 0.2188, 0.7146], ["O", 0.2732, 0.2635, 0.8861], ["P", 0.1745, 0.5706, 0.7267], ["P", 0.3465, 0.6299, 0.8676], ["P", 0.3577, 0.3714, 0.863], ["O", 0.7038, 0.6199, 0.7531], ["O", 0.0797, 0.03, 0.8373], ["O", 0.8305, 0.62, 0.6236], ["P", 0.0057, 0.2624, 0.733], ["O", 0.8625, 0.152, 0.9656], ["O", 0.4068, 0.9439, 0.8519], ["O", 0.6637, 0.679, 0.9205], ["P", 0.2515, 0.7339, 0.644], ["P", 0.6966, 0.2254, 0.7976], ["O", 0.4207, 0.5333, 0.8743], ["O", 0.4429, 0.961, 0.7139], ["O", 0.3258, 0.1649, 0.9648], ["P", 0.8832, 0.3918, 0.8734], ["O", 0.4975, 0.5015, 0.6229], ["P", 0.4634, 0.9718, 0.8203], ["La", 0.4862, 0.1534, 0.933], ["O", 0.8531, 0.8735, 0.8809], ["O", 0.5939, 0.0532, 0.8922], ["P", 0.9999, 0.1354, 0.9581], ["O", 0.934, 0.7479, 0.6984], ["P", 0.8797, 0.753, 0.8726], ["O", 0.1939, 0.8192, 0.6237], ["O", 0.0294, 0.0321, 0.6219], ["O", 0.1611, 0.5702, 0.758], ["P", 0.9584, 0.913, 0.8204], ["P", 0.3707, 0.9636, 0.6867], ["P", 0.9671, 0.4981, 0.8153], ["O", 0.3369, 0.6911, 0.6215], ["P", 0.7325, 0.9822, 0.8036], ["O", 0.57, 0.1454, 0.8205], ["La", 0.8649, 0.863, 0.7398], ["O", 0.9643, 0.8937, 0.7895], ["O", 0.9549, 0.4747, 0.62], ["O", 0.0997, 0.855, 0.7399], ["O", 0.9948, 0.7422, 0.888], ["O", 0.7156, 0.3496, 0.8674], ["O", 0.1999, 0.8888, 0.6891], ["O", 0.6719, 0.8102, 0.9662], ["O", 0.1554, 0.829, 0.9636], ["O", 0.301, 0.1657, 0.6215], ["O", 0.4718, 0.627, 0.6661], ["La", 0.0111, 0.1271, 0.8766], ["O", 0.5058, 0.0026, 0.9645], ["O", 0.5423, 0.0125, 0.6209], ["O", 0.8187, 0.4529, 0.667], ["O", 0.1147, 0.4142, 0.7138], ["O", 0.0411, 0.4122, 0.8114], ["O", 0.4665, 0.5308, 0.7272], ["O", 0.3055, 0.6575, 0.9631], ["O", 0.8025, 0.6703, 0.9649], ["O", 0.8943, 0.2607, 0.8663], ["O", 0.6737, 0.8741, 0.6227], ["O", 0.3556, 0.9141, 0.7981], ["O", 0.1381, 0.6103, 0.6587], ["O", 0.2775, 0.3469, 0.8357], ["P", 0.6767, 0.0143, 0.6362], ["P", 0.6654, 0.6722, 0.9514], ["O", 0.0005, 0.1017, 0.9272], ["O", 0.5298, 0.5358, 0.9654], ["O", 0.9568, 0.5131, 0.8498], ["O", 0.5398, 0.4166, 0.67], ["O", 0.7885, 0.3804, 0.8085], ["P", 0.6395, 0.4329, 0.8788], ["La", 0.2749, 0.4806, 0.7915], ["La", 0.1255, 0.6615, 0.9273], ["O", 0.9937, 0.4991, 0.9645], ["O", 0.8275, 0.9582, 0.8258], ["O", 0.4402, 0.1103, 0.6737], ["O", 0.813, 0.1457, 0.621], ["O", 0.732, 0.5963, 0.8717], ["P", 0.4559, 0.9237, 0.8838], ["O", 0.5824, 0.9183, 0.8196], ["O", 0.6154, 0.8022, 0.7202], ["O", 0.1336, 0.2911, 0.9656], ["P", 0.1668, 0.1679, 0.6365], ["O", 0.6385, 0.2002, 0.7685], ["O", 0.004, 0.6336, 0.8015], ["O", 0.3358, 0.6605, 0.7154], ["O", 0.3748, 0.852, 0.6626], ["O", 0.9211, 0.4512, 0.9028], ["O", 0.7304, 0.93, 0.7746]]}, "definitions": "The barrier for holes is the channel's valence edge less the insulator's, and that for electrons is the insulator's conduction edge less the channel's. By our own rule, the glass's valence edge passes over one filled level for every 20 anions, which in oxides usually puts it 0.2 to 0.7 eV under the highest, and with nitrogen can put it further. Its conduction edge passes over up to as many empty levels that are spread over fewer than ten atoms.", "run_times": ["r²SCAN and HSE06 on the channel's crystal (8 atoms): 8 s on 16 vCPUs (Intel Xeon).", "melt, quench and vibrations of the glass with PET-MAD, 6 runs (99 atoms): 812 to 2,364 s each on 4 vCPUs (AMD EPYC, Intel Xeon).", "r²SCAN relaxation of the glass in the DFT code, 6 runs (99 atoms): 220 to 445 s each on 16 vCPUs (AMD EPYC).", "levels of the glass in the DFT code, once with HSE06 and twice with dielectric-dependent PBE0, 6 runs (99 atoms): 234 to 857 s each on 16 vCPUs (AMD EPYC, Intel Xeon).", "melt and quench of the insulator on the channel with PET-MAD, 10 runs (279 atoms): 744 to 5,520 s each on 16 vCPUs (AMD EPYC, Intel Xeon).", "r²SCAN relaxation of the stack in the DFT code, 10 runs (375 atoms): 284 to 669 s each on 16 vCPUs (AMD EPYC, Intel Xeon)."]}